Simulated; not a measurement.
{"formula": "BaAu2Zn5", "space_group": "Immm", "property": "Mössbauer parameters", "of": {"nucleus": "197Au"}, "method": {"name": "r²SCAN", "program": "dft", "known_error": "Those of linear gold(I) were 11 to 38% too small, and those of square-planar gold(III) up to 1.9 mm/s off, most of all where the measured one is near zero."}, "notes": ["Spin–orbit coupling is left out, which can move the gradients at and beside Au. In our tests it moved some heavy elements' by next to nothing, and Bi's in Bi₂Se₃ by over half.", "The line was fitted to shifts from −1.47 to +2.45 mm/s, so one outside that range may be further off."], "structure": {"cell": {"a": 4.299, "b": 7.252, "c": 10.29}, "sites": [["Ba", "2a", 0, 0, 0], ["Au", "4j", 0.5, 0, 0.2551], ["Zn", "2d", 0.5, 0, 0.5], ["Zn", "8l", 0, 0.1794, 0.3599]], "relaxed_in": "r²SCAN", "starting_structure": "a calculated one from the Alexandria database"}, "values": {"sites": {"Au": {"isomer_shift_mm_per_s": null, "quadrupole_splitting_mm_per_s": -1.09, "Vzz_1e21_V_per_m2": -10.2, "asymmetry": 0.16, "Vzz_axis": "along c (towards a neighbouring Zn)"}}}, "ground_state": {"method": "r²SCAN", "program": "dft", "energy_above_hull_meV_per_atom": 84, "magnetic_order": "none"}, "notes_on_the_results": {"notes": ["The parameters are for atoms at rest. Velocities are for the γ ray of 77.3 keV. The splitting has the sign of eQVzz, for the ground level's tabulated quadrupole moment Q of +547 mb (Stone, IAEA, INDC(NDS)-0833, 2021).", "At Au the isomer shift comes out as +4.75 mm/s.", "By Löwdin's projections in the DFT code, Au's d orbitals hold 9.76 electrons, and dxy + dx²−y² − (dxz + dyz)/2 − dz² is +0.02, with z along the axis of Vzz. These counts move charge from anions to cations, so they compare only between sites with like neighbours, and to about 0.03 electron. A positive imbalance makes Vzz more positive, but uneven p orbitals, which aren't counted, often outweigh it.", "The isomer shift is against a source in Pt, from the density at the nucleus by a straight line that is fitted to the measured shifts of 12 sites. It misses those by nearly a fifth of their range, so the shift isn't given as a value."]}, "run_times": {"this_property": ["r²SCAN single point with electric field gradients (8 atoms, 2,560 k-points): 1.9 min on 4 vCPUs (Intel Xeon).", "r²SCAN single point with electric field gradients on a coarser k-mesh as a check (8 atoms, 1,215 k-points): 70 s on 4 vCPUs (Intel Xeon).", "r²SCAN single point (8 atoms, 576 k-points): 38 s on 4 vCPUs (AMD EPYC).", "Together these used 15 vCPU-minutes."]}}